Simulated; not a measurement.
{"material": "amorphous Ti₀.₈Hf₀.₂O₂ on InP", "family": "amorphous insulators on silicon, germanium and other cubic channels", "design": {"channel": "InP", "host": "Ti", "guest": "Hf", "share": 0.2, "nitrogen": 0}, "what": "one periodic stack of amorphous Ti₀.₈Hf₀.₂O₂ and InP(001), with two interfaces", "formula": "Hf10In48Ti40O112P40", "method": "A stack is periodic, with two abrupt interfaces on InP(001), and has no native oxide, interlayer, hydrogen or fixed charge. Both of the channel's faces end in In. The insulator has just enough extra anions to take the electrons of the faces' cut bonds. The insulator was melted and quenched between the faces by the learned potential PET-MAD, with every mass set to 25 u, under restraints that keep the channel whole, its back bonds free of anions, the anions apart and the film unpolarised. Then r²SCAN relaxed it for up to about eight steps at one k-point, with the channel's inner planes held, and lined up the two sides by the potentials at their atoms. The insulator's edges are medians over 6 cells of the glass alone, which PET-MAD quenched and r²SCAN relaxed. They are from PBE0 with 1/ε∞ of exact exchange, in one snapshot of PET-MAD's zero-point and 300 K vibrations. The channel's edges are HSE06's at r²SCAN's lattice, with the valence edge raised as spin–orbit coupling raises r²SCAN's. The code is our DFT code, but for the channel's lattice and spin–orbit shift and the glass's ε∞, which are VASP's.", "check_against_measurements": {"summary": "This method failed its check, against internal photoemission from one group on 12 channels and photoemission from seven groups on silicon. Between channels, a change in the insulator's conduction edge over the channel's valence edge was 0.68 eV off (root mean square), where 0.5 was allowed and predicting no change gives 0.70. A change of insulator was 0.69 eV off for electrons, against 0.64, and 0.87 for holes, against 0.92. Without silica, both were about twice as far off as predicting no change. Against internal photoemission, the conduction edges of insulators other than silica lay 0.5 eV too low on silicon, on average, and 0.5 eV too high on germanium. Barriers for holes were 0.7 eV too high on average, and Al₂O₃'s and HfO₂'s on silicon 0.9 to 2.3 eV too high. Nine of the alloy channels weren't compared, SiGe among them. The channel's gap, which the barrier for electrons subtracts, is unchecked, as are the density, the permittivity and the bonds.", "properties": {}}, "caveats": ["The potential feels no long-range field, and it sets where the ions near the interface end up, and so the interface's dipole. Melting eight pairs again in r²SCAN moved their mean barriers by up to 0.7 eV, and the standard errors leave that out.", "A stack has a gap if r²SCAN gives it over 0.3 eV at its one k-point. The others are averaged in, and the mean is unsound if they are the majority.", "By our own rule, a cell is partly crystallised if its cations' strongest Bragg peak is over half a perfect crystal's. Glassy ones have 0.15 to 0.4 of it, and some lie between.", "The hybrid's gaps of these glasses can miss those of real films by about 2 eV either way. Silica's is 9.9 eV against a measured 8.9 (Afanas'ev and Stesmans, 2000)."], "this_stack": {"electron_barrier_ev": 1.591, "hole_barrier_ev": 1.885, "r2scan_gap_at_one_k_point_ev": 1.865}, "mean_of_all_stacks": {"electron_barrier_ev": 1.375, "hole_barrier_ev": 2.102, "percent_with_a_gap": 100.0}, "partly_crystallised": false, "strongest_bragg_peak_of_the_cations": 0.164, "mean_atom_of_the_channel_faces": {"bonds_to_insulator_anions": 2.5, "bonds_to_insulator_cations": 0.25, "bonds_along_the_face": 0.0, "share_with_under_four_bonds": 0.0}, "largest_force_left_ev_angstrom": 0.141, "quench_ps": 13.8, "structure_from_learned_potential": {"lattice_angstrom": [[11.81, 0.0, 0.0], [0.0, 11.81, 0.0], [0.0, 0.0, 33.689]], "sites_fractional": [["In", 0.0224, 0.0125, 0.4431], ["In", 0.2443, 0.2542, 0.4372], ["In", 0.0212, 0.5194, 0.4333], ["In", 0.2811, 0.7619, 0.4422], ["In", 0.5092, 0.0086, 0.4292], ["In", 0.7256, 0.2344, 0.436], ["In", 0.5247, 0.5348, 0.4476], ["In", 0.749, 0.7793, 0.4379], ["P", 0.1267, 0.3781, 0.3923], ["P", 0.3732, 0.1327, 0.393], ["P", 0.1368, 0.8785, 0.3985], ["P", 0.3853, 0.6247, 0.3965], ["P", 0.6218, 0.3867, 0.3986], ["P", 0.8811, 0.1265, 0.398], ["P", 0.6346, 0.886, 0.3873], ["P", 0.873, 0.6347, 0.3978], ["In", 0.9988, 0.2509, 0.3507], ["In", 0.2515, 0.0015, 0.3507], ["In", 0.005, 0.7558, 0.353], ["In", 0.2572, 0.5053, 0.351], ["In", 0.5029, 0.2585, 0.3515], ["In", 0.7632, 0.0109, 0.3485], ["In", 0.5019, 0.7514, 0.3505], ["In", 0.7528, 0.5033, 0.3524], ["P", 0.125, 0.125, 0.3067], ["P", 0.375, 0.375, 0.3067], ["P", 0.125, 0.625, 0.3067], ["P", 0.375, 0.875, 0.3067], ["P", 0.625, 0.125, 0.3067], ["P", 0.875, 0.375, 0.3067], ["P", 0.625, 0.625, 0.3067], ["P", 0.875, 0.875, 0.3067], ["In", 0.0, 0.0, 0.2629], ["In", 0.25, 0.25, 0.2629], ["In", 0.0, 0.5, 0.2629], ["In", 0.25, 0.75, 0.2629], ["In", 0.5, 0.0, 0.2629], ["In", 0.75, 0.25, 0.2629], ["In", 0.5, 0.5, 0.2629], ["In", 0.75, 0.75, 0.2629], ["P", 0.125, 0.375, 0.2191], ["P", 0.375, 0.125, 0.2191], ["P", 0.125, 0.875, 0.2191], ["P", 0.375, 0.625, 0.2191], ["P", 0.625, 0.375, 0.2191], ["P", 0.875, 0.125, 0.2191], ["P", 0.625, 0.875, 0.2191], ["P", 0.875, 0.625, 0.2191], ["In", 0.0, 0.25, 0.1753], ["In", 0.25, 0.0, 0.1753], ["In", 0.0, 0.75, 0.1753], ["In", 0.25, 0.5, 0.1753], ["In", 0.5, 0.25, 0.1753], ["In", 0.75, 0.0, 0.1753], ["In", 0.5, 0.75, 0.1753], ["In", 0.75, 0.5, 0.1753], ["P", 0.125, 0.125, 0.1315], ["P", 0.375, 0.375, 0.1315], ["P", 0.125, 0.625, 0.1315], ["P", 0.375, 0.875, 0.1315], ["P", 0.625, 0.125, 0.1315], ["P", 0.875, 0.375, 0.1315], ["P", 0.625, 0.625, 0.1315], ["P", 0.875, 0.875, 0.1315], ["In", 0.0085, 0.9931, 0.0881], ["In", 0.2442, 0.2556, 0.0881], ["In", 0.9958, 0.5047, 0.087], ["In", 0.2473, 0.7568, 0.0865], ["In", 0.4989, 0.0, 0.0855], ["In", 0.7466, 0.2508, 0.0878], ["In", 0.5056, 0.4944, 0.0896], ["In", 0.752, 0.7489, 0.0864], ["P", 0.1178, 0.3784, 0.0432], ["P", 0.3692, 0.1337, 0.0449], ["P", 0.1371, 0.889, 0.0401], ["P", 0.3841, 0.6251, 0.0489], ["P", 0.6176, 0.3691, 0.0437], ["P", 0.8765, 0.1192, 0.0487], ["P", 0.624, 0.8676, 0.04], ["P", 0.8806, 0.6314, 0.0398], ["In", 0.9853, 0.2457, 0.003], ["In", 0.2451, 0.0496, 0.989], ["In", 0.0183, 0.755, 0.9967], ["In", 0.2492, 0.5135, 0.0072], ["In", 0.4652, 0.2695, 0.9956], ["In", 0.776, 0.9804, 0.004], ["In", 0.5175, 0.7163, 0.9989], ["In", 0.7497, 0.4918, 0.0031], ["O", 0.1909, 0.9719, 0.7399], ["O", 0.2561, 0.5119, 0.8158], ["O", 0.8823, 0.5193, 0.6391], ["O", 0.1962, 0.3098, 0.9106], ["O", 0.6366, 0.4318, 0.7353], ["O", 0.6685, 0.5714, 0.8067], ["O", 0.7394, 0.2632, 0.9034], ["O", 0.4402, 0.5225, 0.5921], ["O", 0.037, 0.3372, 0.648], ["O", 0.6119, 0.118, 0.4674], ["O", 0.5116, 0.4741, 0.5072], ["Ti", 0.3156, 0.3942, 0.9166], ["Ti", 0.7836, 0.6875, 0.8275], ["O", 0.8269, 0.3812, 0.8372], ["O", 0.9794, 0.4326, 0.5717], ["Hf", 0.1527, 0.8422, 0.7858], ["Ti", 0.6152, 0.0114, 0.7061], ["Hf", 0.3241, 0.357, 0.7048], ["Ti", 0.0697, 0.2157, 0.917], ["Ti", 0.224, 0.0439, 0.6051], ["Ti", 0.4572, 0.5935, 0.5372], ["O", 0.699, 0.2362, 0.7812], ["Ti", 0.8363, 0.4593, 0.5866], ["Ti", 0.2582, 0.7635, 0.9456], ["O", 0.429, 0.8682, 0.4552], ["Ti", 0.0826, 0.3992, 0.5335], ["O", 0.0236, 0.6677, 0.6916], ["Ti", 0.7221, 0.0921, 0.9087], ["O", 0.4129, 0.6785, 0.4936], ["Ti", 0.889, 0.9732, 0.8459], ["Ti", 0.0903, 0.7585, 0.6528], ["O", 0.3787, 0.7168, 0.6851], ["O", 0.6627, 0.674, 0.8673], ["O", 0.0406, 0.3823, 0.7996], ["O", 0.9266, 0.2055, 0.9432], ["O", 0.4447, 0.3024, 0.7474], ["O", 0.2116, 0.7585, 0.893], ["Hf", 0.9222, 0.6445, 0.7423], ["O", 0.7822, 0.5868, 0.7092], ["O", 0.2174, 0.8899, 0.6002], ["Ti", 0.3556, 0.4346, 0.7852], ["O", 0.1429, 0.6116, 0.6322], ["O", 0.9818, 0.3485, 0.8929], ["O", 0.368, 0.5153, 0.7399], ["O", 0.1997, 0.944, 0.8273], ["O", 0.8001, 0.0752, 0.5226], ["O", 0.128, 0.6466, 0.4563], ["Ti", 0.8548, 0.9, 0.6712], ["O", 0.009, 0.7363, 0.9322], ["O", 0.1497, 0.1286, 0.4659], ["O", 0.4702, 0.9507, 0.7083], ["O", 0.842, 0.7967, 0.708], ["O", 0.7387, 0.7165, 0.624], ["Hf", 0.1754, 0.9536, 0.8832], ["O", 0.4251, 0.2938, 0.8949], ["O", 0.4601, 0.8901, 0.5346], ["O", 0.6084, 0.1679, 0.7072], ["O", 0.3738, 0.3557, 0.459], ["O", 0.5816, 0.5799, 0.666], ["Ti", 0.1351, 0.1363, 0.5228], ["O", 0.8017, 0.2951, 0.4855], ["O", 0.3132, 0.4997, 0.532], ["O", 0.7538, 0.7384, 0.9364], ["O", 0.1863, 0.8425, 0.6783], ["O", 0.9341, 0.9933, 0.7073], ["O", 0.3714, 0.0876, 0.6067], ["O", 0.2159, 0.9159, 0.9475], ["O", 0.0053, 0.8864, 0.8734], ["O", 0.5497, 0.6583, 0.7397], ["Hf", 0.0871, 0.0651, 0.7079], ["O", 0.799, 0.8592, 0.8229], ["Ti", 0.3631, 0.3654, 0.512], ["Ti", 0.8605, 0.3458, 0.9253], ["O", 0.5621, 0.5002, 0.8936], ["Ti", 0.0412, 0.7035, 0.8766], ["Ti", 0.1576, 0.2787, 0.6246], ["O", 0.6195, 0.5923, 0.9716], ["O", 0.3913, 0.1315, 0.9576], ["O", 0.8971, 0.8827, 0.974], ["O", 0.8038, 0.5879, 0.557], ["O", 0.9854, 0.7737, 0.5189], ["O", 0.4163, 0.6636, 0.8432], ["Ti", 0.7275, 0.7157, 0.5688], ["O", 0.3235, 0.0418, 0.8858], ["O", 0.0817, 0.0961, 0.8861], ["O", 0.9687, 0.8449, 0.6379], ["O", 0.3459, 0.402, 0.9711], ["O", 0.3332, 0.7004, 0.5689], ["Hf", 0.3269, 0.8602, 0.713], ["O", 0.4179, 0.4574, 0.6697], ["O", 0.2746, 0.2649, 0.6595], ["O", 0.7815, 0.4932, 0.922], ["Hf", 0.8435, 0.8911, 0.7631], ["O", 0.1258, 0.5853, 0.5474], ["O", 0.2417, 0.3361, 0.7624], ["Ti", 0.4807, 0.1819, 0.5848], ["Ti", 0.5219, 0.8001, 0.4948], ["O", 0.7924, 0.8449, 0.5502], ["O", 0.424, 0.2561, 0.5436], ["O", 0.8759, 0.3828, 0.9807], ["Ti", 0.9625, 0.4561, 0.8359], ["O", 0.0515, 0.5551, 0.8703], ["Hf", 0.038, 0.4986, 0.6694], ["Ti", 0.8488, 0.2314, 0.5291], ["O", 0.0641, 0.2199, 0.7295], ["O", 0.2911, 0.7821, 0.7619], ["O", 0.7008, 0.9692, 0.7476], ["O", 0.0179, 0.0139, 0.5109], ["O", 0.1232, 0.1653, 0.9691], ["Hf", 0.3027, 0.86, 0.5489], ["O", 0.6182, 0.6859, 0.4628], ["O", 0.4048, 0.7545, 0.9541], ["O", 0.1993, 0.3954, 0.5917], ["Ti", 0.6839, 0.607, 0.9199], ["O", 0.5753, 0.3143, 0.9515], ["Ti", 0.5992, 0.2824, 0.7435], ["Ti", 0.7363, 0.5889, 0.6543], ["Ti", 0.8717, 0.8242, 0.9227], ["Ti", 0.1056, 0.6882, 0.5079], ["O", 0.5732, 0.0821, 0.8963], ["Ti", 0.6521, 0.0396, 0.5139], ["O", 0.9812, 0.4787, 0.7278], ["O", 0.9978, 0.7879, 0.7643], ["O", 0.7773, 0.7175, 0.7707], ["O", 0.9055, 0.5809, 0.8043], ["O", 0.214, 0.802, 0.5026], ["O", 0.1727, 0.437, 0.7016], ["O", 0.2368, 0.0297, 0.5417], ["O", 0.1379, 0.1679, 0.5839], ["Ti", 0.4272, 0.1302, 0.9056], ["O", 0.9454, 0.9956, 0.7966], ["O", 0.5863, 0.0951, 0.5584], ["Ti", 0.5864, 0.3432, 0.9002], ["O", 0.7908, 0.3167, 0.5683], ["O", 0.1833, 0.6629, 0.9797], ["O", 0.2907, 0.5347, 0.8969], ["O", 0.7134, 0.965, 0.6657], ["O", 0.1413, 0.7139, 0.8277], ["Ti", 0.6698, 0.5769, 0.7512], ["Ti", 0.5419, 0.5727, 0.8434], ["O", 0.883, 0.7072, 0.8703], ["Ti", 0.9029, 0.9042, 0.5152], ["O", 0.8051, 0.9526, 0.9001], ["O", 0.5248, 0.2992, 0.6176], ["O", 0.0257, 0.4575, 0.4904], ["O", 0.6013, 0.2828, 0.8492], ["O", 0.6471, 0.8998, 0.489], ["Ti", 0.7413, 0.2525, 0.8327], ["Hf", 0.2515, 0.5595, 0.5875], ["O", 0.2096, 0.2951, 0.5141], ["O", 0.4801, 0.4537, 0.8163], ["O", 0.7141, 0.0801, 0.9601], ["O", 0.6856, 0.4767, 0.6163], ["Ti", 0.0902, 0.3609, 0.7478], ["O", 0.5829, 0.6947, 0.5462], ["O", 0.8721, 0.8923, 0.4627], ["Ti", 0.4548, 0.5991, 0.7012], ["Ti", 0.2681, 0.6248, 0.8515], ["Ti", 0.5287, 0.4516, 0.6277], ["O", 0.8052, 0.1127, 0.8517], ["O", 0.149, 0.0773, 0.6537], ["O", 0.005, 0.2463, 0.5284]]}, "structure_after_r2scan": {"lattice_angstrom": [[11.81, 0.0, 0.0], [0.0, 11.81, 0.0], [0.0, 0.0, 33.689]], "sites_fractional": [["In", 0.0033, 0.9989, 0.4356], ["In", 0.234, 0.2383, 0.4436], ["In", 0.0223, 0.5053, 0.4346], ["In", 0.2643, 0.7538, 0.4392], ["In", 0.5039, 0.0018, 0.427], ["In", 0.7193, 0.2346, 0.4357], ["In", 0.5141, 0.5283, 0.4486], ["In", 0.7467, 0.7711, 0.4384], ["P", 0.1265, 0.3634, 0.3942], ["P", 0.365, 0.1294, 0.3947], ["P", 0.1295, 0.8723, 0.3949], ["P", 0.3816, 0.6211, 0.3962], ["P", 0.6149, 0.3851, 0.3985], ["P", 0.8712, 0.1271, 0.3962], ["P", 0.6334, 0.879, 0.3873], ["P", 0.8717, 0.625, 0.3993], ["In", 0.9964, 0.248, 0.3503], ["In", 0.2487, 0.999, 0.3503], ["In", 0.9988, 0.7469, 0.3524], ["In", 0.2531, 0.4994, 0.3524], ["In", 0.4973, 0.2543, 0.3523], ["In", 0.7577, 0.0064, 0.348], ["In", 0.4983, 0.7466, 0.3506], ["In", 0.7493, 0.4994, 0.3528], ["P", 0.125, 0.125, 0.3067], ["P", 0.375, 0.375, 0.3067], ["P", 0.125, 0.625, 0.3067], ["P", 0.375, 0.875, 0.3067], ["P", 0.625, 0.125, 0.3067], ["P", 0.875, 0.375, 0.3067], ["P", 0.625, 0.625, 0.3067], ["P", 0.875, 0.875, 0.3067], ["In", 0.0, 0.0, 0.2629], ["In", 0.25, 0.25, 0.2629], ["In", 0.0, 0.5, 0.2629], ["In", 0.25, 0.75, 0.2629], ["In", 0.5, 0.0, 0.2629], ["In", 0.75, 0.25, 0.2629], ["In", 0.5, 0.5, 0.2629], ["In", 0.75, 0.75, 0.2629], ["P", 0.125, 0.375, 0.2191], ["P", 0.375, 0.125, 0.2191], ["P", 0.125, 0.875, 0.2191], ["P", 0.375, 0.625, 0.2191], ["P", 0.625, 0.375, 0.2191], ["P", 0.875, 0.125, 0.2191], ["P", 0.625, 0.875, 0.2191], ["P", 0.875, 0.625, 0.2191], ["In", 0.0, 0.25, 0.1753], ["In", 0.25, 0.0, 0.1753], ["In", 0.0, 0.75, 0.1753], ["In", 0.25, 0.5, 0.1753], ["In", 0.5, 0.25, 0.1753], ["In", 0.75, 0.0, 0.1753], ["In", 0.5, 0.75, 0.1753], ["In", 0.75, 0.5, 0.1753], ["P", 0.125, 0.125, 0.1315], ["P", 0.375, 0.375, 0.1315], ["P", 0.125, 0.625, 0.1315], ["P", 0.375, 0.875, 0.1315], ["P", 0.625, 0.125, 0.1315], ["P", 0.875, 0.375, 0.1315], ["P", 0.625, 0.625, 0.1315], ["P", 0.875, 0.875, 0.1315], ["In", 0.0078, 0.9933, 0.0875], ["In", 0.2458, 0.254, 0.0878], ["In", 0.9959, 0.5049, 0.0871], ["In", 0.2463, 0.7574, 0.0862], ["In", 0.5, 0.999, 0.0856], ["In", 0.7455, 0.2509, 0.0875], ["In", 0.506, 0.4935, 0.0893], ["In", 0.7523, 0.7484, 0.0863], ["P", 0.1196, 0.38, 0.0427], ["P", 0.3682, 0.1296, 0.0441], ["P", 0.1344, 0.8867, 0.0385], ["P", 0.3824, 0.6238, 0.0485], ["P", 0.6128, 0.3646, 0.0427], ["P", 0.8753, 0.1194, 0.0473], ["P", 0.6245, 0.8664, 0.0395], ["P", 0.8797, 0.6293, 0.0392], ["In", 0.9855, 0.2511, 0.0034], ["In", 0.2429, 0.0455, 0.9881], ["In", 0.019, 0.7484, 0.9946], ["In", 0.252, 0.5115, 0.0052], ["In", 0.4597, 0.263, 0.9932], ["In", 0.778, 0.9775, 0.0028], ["In", 0.5164, 0.7143, 0.9992], ["In", 0.746, 0.4897, 0.0042], ["O", 0.1805, 0.9567, 0.7353], ["O", 0.2379, 0.5346, 0.8088], ["O", 0.8853, 0.4901, 0.6387], ["O", 0.1956, 0.3125, 0.9083], ["O", 0.6325, 0.3992, 0.7343], ["O", 0.6613, 0.5455, 0.8069], ["O", 0.7404, 0.2349, 0.9006], ["O", 0.4395, 0.482, 0.5878], ["O", 0.0387, 0.3091, 0.6457], ["O", 0.6079, 0.1127, 0.4645], ["O", 0.5057, 0.4596, 0.5081], ["Ti", 0.3196, 0.3925, 0.9131], ["Ti", 0.7775, 0.6647, 0.8259], ["O", 0.8328, 0.3457, 0.8302], ["O", 0.983, 0.4108, 0.5674], ["Hf", 0.1379, 0.8386, 0.7838], ["Ti", 0.6162, 0.9804, 0.7011], ["Hf", 0.3293, 0.3349, 0.7038], ["Ti", 0.0731, 0.2146, 0.918], ["Ti", 0.2259, 0.0181, 0.6006], ["Ti", 0.4659, 0.5854, 0.5411], ["O", 0.6768, 0.2002, 0.782], ["Ti", 0.8433, 0.4363, 0.5861], ["Ti", 0.2595, 0.7631, 0.9441], ["O", 0.4197, 0.8597, 0.4525], ["Ti", 0.0972, 0.363, 0.5333], ["O", 0.0207, 0.6366, 0.6909], ["Ti", 0.7098, 0.0681, 0.9052], ["O", 0.4186, 0.6622, 0.496], ["Ti", 0.8743, 0.9481, 0.8439], ["Ti", 0.0905, 0.7241, 0.652], ["O", 0.3777, 0.6981, 0.6863], ["O", 0.6585, 0.6564, 0.8664], ["O", 0.0513, 0.3654, 0.8012], ["O", 0.9283, 0.1989, 0.9451], ["O", 0.4474, 0.2511, 0.7347], ["O", 0.219, 0.7564, 0.8905], ["Hf", 0.9202, 0.6153, 0.7416], ["O", 0.7799, 0.5545, 0.7088], ["O", 0.2199, 0.8644, 0.6], ["Ti", 0.3323, 0.4401, 0.7858], ["O", 0.1498, 0.5716, 0.6357], ["O", 0.9732, 0.3397, 0.892], ["O", 0.3694, 0.4906, 0.7364], ["O", 0.1809, 0.9438, 0.825], ["O", 0.797, 0.0804, 0.517], ["O", 0.1372, 0.6285, 0.4509], ["Ti", 0.8537, 0.866, 0.6679], ["O", 0.0103, 0.7259, 0.93], ["O", 0.1295, 0.0959, 0.4654], ["O", 0.4667, 0.929, 0.7051], ["O", 0.8402, 0.7666, 0.7061], ["O", 0.7498, 0.6927, 0.6254], ["Hf", 0.1691, 0.95, 0.8815], ["O", 0.4249, 0.2889, 0.8939], ["O", 0.4486, 0.8631, 0.5339], ["O", 0.6286, 0.1353, 0.7015], ["O", 0.3714, 0.3506, 0.4578], ["O", 0.5807, 0.56, 0.6629], ["Ti", 0.1272, 0.0931, 0.522], ["O", 0.8038, 0.3021, 0.4829], ["O", 0.2892, 0.483, 0.5292], ["O", 0.7705, 0.6987, 0.9348], ["O", 0.1819, 0.8134, 0.6774], ["O", 0.9322, 0.9678, 0.7013], ["O", 0.3684, 0.0709, 0.6045], ["O", 0.2103, 0.9127, 0.9459], ["O", 0.9921, 0.8825, 0.8756], ["O", 0.5505, 0.6275, 0.7386], ["Hf", 0.0797, 0.0483, 0.7025], ["O", 0.7847, 0.8337, 0.8198], ["Ti", 0.3699, 0.3611, 0.5105], ["Ti", 0.8529, 0.325, 0.9247], ["O", 0.5364, 0.4969, 0.8942], ["Ti", 0.037, 0.6878, 0.8744], ["Ti", 0.1569, 0.248, 0.6223], ["O", 0.6126, 0.5855, 0.971], ["O", 0.3866, 0.1245, 0.9553], ["O", 0.8911, 0.872, 0.9716], ["O", 0.812, 0.5662, 0.557], ["O", 0.9772, 0.728, 0.5083], ["O", 0.4193, 0.6653, 0.8405], ["Ti", 0.7382, 0.6923, 0.5705], ["O", 0.3145, 0.0405, 0.8832], ["O", 0.0822, 0.0945, 0.8881], ["O", 0.9699, 0.8077, 0.6355], ["O", 0.3464, 0.4008, 0.9678], ["O", 0.3538, 0.6711, 0.5732], ["Hf", 0.3213, 0.842, 0.7126], ["O", 0.4158, 0.4378, 0.6667], ["O", 0.2743, 0.253, 0.6559], ["O", 0.7398, 0.452, 0.9148], ["Hf", 0.8362, 0.8599, 0.7608], ["O", 0.138, 0.6253, 0.5587], ["O", 0.2486, 0.3204, 0.7641], ["Ti", 0.4781, 0.1642, 0.5822], ["Ti", 0.5109, 0.794, 0.4905], ["O", 0.8009, 0.8215, 0.5494], ["O", 0.4203, 0.2438, 0.5428], ["O", 0.8673, 0.3829, 0.9777], ["Ti", 0.9627, 0.4332, 0.8355], ["O", 0.0474, 0.5403, 0.8688], ["Hf", 0.0393, 0.4684, 0.6698], ["Ti", 0.8503, 0.228, 0.5251], ["O", 0.0638, 0.197, 0.7293], ["O", 0.2808, 0.7756, 0.7631], ["O", 0.6971, 0.9383, 0.7436], ["O", 0.0147, 0.9811, 0.5226], ["O", 0.1267, 0.1699, 0.9696], ["Hf", 0.2947, 0.8189, 0.5483], ["O", 0.613, 0.6786, 0.4623], ["O", 0.4053, 0.7566, 0.954], ["O", 0.1905, 0.3674, 0.585], ["Ti", 0.6709, 0.5906, 0.9184], ["O", 0.577, 0.2958, 0.9503], ["Ti", 0.5992, 0.2452, 0.7382], ["Ti", 0.738, 0.5615, 0.654], ["Ti", 0.8704, 0.8094, 0.9214], ["Ti", 0.1039, 0.6439, 0.5063], ["O", 0.5622, 0.0699, 0.892], ["Ti", 0.6527, 0.035, 0.5102], ["O", 0.98, 0.4492, 0.7285], ["O", 0.9929, 0.7611, 0.7618], ["O", 0.7732, 0.6872, 0.7689], ["O", 0.9004, 0.5545, 0.8036], ["O", 0.2095, 0.7701, 0.5005], ["O", 0.1696, 0.4061, 0.7032], ["O", 0.2388, 0.9953, 0.5397], ["O", 0.1369, 0.1415, 0.5787], ["Ti", 0.4206, 0.1272, 0.9032], ["O", 0.9405, 0.9616, 0.7949], ["O", 0.5821, 0.078, 0.5554], ["Ti", 0.5995, 0.3446, 0.9014], ["O", 0.7905, 0.298, 0.5676], ["O", 0.1858, 0.6606, 0.9775], ["O", 0.2907, 0.532, 0.8905], ["O", 0.7117, 0.9282, 0.6612], ["O", 0.1298, 0.7158, 0.8283], ["Ti", 0.6668, 0.5421, 0.751], ["Ti", 0.5316, 0.5586, 0.8424], ["O", 0.8815, 0.6921, 0.8664], ["Ti", 0.9135, 0.8657, 0.5149], ["O", 0.7837, 0.9224, 0.897], ["O", 0.5284, 0.273, 0.6174], ["O", 0.0595, 0.4753, 0.497], ["O", 0.6047, 0.2954, 0.8496], ["O", 0.6411, 0.8919, 0.4888], ["Ti", 0.7327, 0.2314, 0.8313], ["Hf", 0.2526, 0.5343, 0.5873], ["O", 0.2128, 0.2676, 0.5075], ["O", 0.4581, 0.4433, 0.8162], ["O", 0.7072, 0.0612, 0.9567], ["O", 0.6878, 0.4525, 0.6156], ["Ti", 0.0917, 0.3375, 0.7483], ["O", 0.5934, 0.6679, 0.5515], ["O", 0.8739, 0.8875, 0.4626], ["Ti", 0.4557, 0.5778, 0.6985], ["Ti", 0.2708, 0.6336, 0.85], ["Ti", 0.5303, 0.425, 0.626], ["O", 0.7952, 0.0866, 0.8494], ["O", 0.1468, 0.0674, 0.6488], ["O", 0.0083, 0.2292, 0.5229]]}, "definitions": "The barrier for holes is the channel's valence edge less the insulator's, and that for electrons is the insulator's conduction edge less the channel's. By our own rule, the glass's valence edge passes over one filled level for every 20 anions, which in oxides usually puts it 0.2 to 0.7 eV under the highest, and with nitrogen can put it further. Its conduction edge passes over up to as many empty levels that are spread over fewer than ten atoms.", "run_times": ["r²SCAN and HSE06 on the channel's crystal in our DFT code (8 atoms): 28 s on 16 vCPUs (AMD EPYC).", "melt, quench and vibrations of the glass with PET-MAD, 6 runs (105 atoms): 1,801 to 2,863 s each on 4 vCPUs (AMD EPYC).", "r²SCAN relaxation of the glass in our DFT code, 6 runs (105 atoms): 238 to 705 s each on 16 vCPUs (AMD EPYC, Intel Xeon).", "levels of the glass in our DFT code, once with HSE06 and twice with dielectric-dependent PBE0, 6 runs (105 atoms): 349 to 1,155 s each on 16 vCPUs (AMD EPYC, Intel Xeon).", "melt and quench of the insulator on the channel with PET-MAD, 10 runs (250 atoms): 639 to 1,597 s each on 16 vCPUs (AMD EPYC, Intel Xeon).", "r²SCAN relaxation of the stack in our DFT code, 10 runs (250 atoms): 276 to 652 s each on 16 vCPUs (AMD EPYC, Intel Xeon)."]}